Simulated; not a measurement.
{"series": "H₂O splitting across Al–N in amorphous films", "what_changes": "the film", "about": "These values are gathered from the members' own records, and the series may have further members that aren't given here. A pair of members is compared in the methods that have both. The methods disagree on it if two put it in opposite orders, each by more than any stated margin, and it's otherwise too close to tell if one is within that margin. Signs are counted likewise. A percentage is null where the mean size is within the margin. Agreement between methods doesn't show that they're right.", "quantities": [{"quantity": "the lowest energy of reaction, in eV", "methods_and_checks": ["Plane-wave PAW DFT in VASP 6.6.1, at Γ, in periodic amorphous cells with no surface, which a learned potential quenched or annealed and DFT relaxed. The learned potential PET-MAD searched the bonds, and r²SCAN+rVV10 repeated a few. The other methods are single points at its structures. A molecule H–Y splits across a bond M–X, to give M–Y and X–H. It reacts, with no second one to help it, and energies have no zero-point term. A top is a path's highest saddle, and its barrier counts from the lowest minimum found before it, inside the film. A lowest value is among the few bonds that DFT repeated, and a typical one is a mean over about three near the potential's median. Energies over the free gas include the strain of making room in a cell of fixed volume, which a surface would spare, and which can outweigh the bonds' own energies in a dense film or for a large molecule. At a metal, Y usually ends among several cations, of which M is only one and needn't be the nearest, so a film's different bonds can give much the same products. In a silicate X may have no second Si, so that the reaction there cuts no bridge between two Si. These reactions missed our thin check against measurements: the lowest energies of reaction were about 1.1 eV (530%) too low, the measured ones lay between our lowest and typical ones, and one of three orders was wrong. In small molecules all four functionals put such tops about 0.2 eV (15%) under CCSD(T)'s, so their agreement doesn't bound the error. A typical value is also unsure by about 0.2 eV (11 to 27%), from the choice of bonds. In films with a metal, a harder search moved values by up to 0.4 eV (about half their size), and a large molecule's typical ones by far more."], "members": [{"member": "amorphous AlN", "note": "M and X stay bonded.", "r²SCAN+rVV10": -2.32, "r²SCAN": -2.12, "rev-vdW-DF2": -1.83, "PBE0-D3(BJ)": -2.43}, {"member": "amorphous Al₃O₃N", "note": "M and X stay bonded.", "r²SCAN+rVV10": -1.28, "r²SCAN": -1.02, "rev-vdW-DF2": -0.99, "PBE0-D3(BJ)": -1.19}], "agreement": {"margin": 0.1, "all methods": {"on_each_member's_sign": {"agree": 2, "disagree": 0}, "on_each_pair's_order": {"agree": 1, "disagree": 0}}, "r²SCAN against r²SCAN+rVV10": {"on_each_member's_sign": {"agree": 2, "disagree": 0}, "on_each_pair's_order": {"agree": 1, "disagree": 0}, "mean_difference": 0.23, "mean_absolute_difference_as_percent_of_the_mean_size": 12.8, "mean_absolute_difference_in_changes_between_members_as_percent_of_their_mean_size": 5.8}, "rev-vdW-DF2 against r²SCAN+rVV10": {"on_each_member's_sign": {"agree": 2, "disagree": 0}, "on_each_pair's_order": {"agree": 1, "disagree": 0}, "mean_difference": 0.39, "mean_absolute_difference_as_percent_of_the_mean_size": 21.7, "mean_absolute_difference_in_changes_between_members_as_percent_of_their_mean_size": 19.2}, "PBE0-D3(BJ) against r²SCAN+rVV10": {"on_each_member's_sign": {"agree": 2, "disagree": 0}, "on_each_pair's_order": {"agree": 1, "disagree": 0}, "mean_difference": -0.01, "mean_absolute_difference_as_percent_of_the_mean_size": 5.6, "mean_absolute_difference_in_changes_between_members_as_percent_of_their_mean_size": 19.2}}}, {"quantity": "a typical energy of reaction, in eV", "methods_and_checks": ["Plane-wave PAW DFT in VASP 6.6.1, at Γ, in periodic amorphous cells with no surface, which a learned potential quenched or annealed and DFT relaxed. The learned potential PET-MAD searched the bonds, and r²SCAN+rVV10 repeated a few. The other methods are single points at its structures. A molecule H–Y splits across a bond M–X, to give M–Y and X–H. It reacts, with no second one to help it, and energies have no zero-point term. A top is a path's highest saddle, and its barrier counts from the lowest minimum found before it, inside the film. A lowest value is among the few bonds that DFT repeated, and a typical one is a mean over about three near the potential's median. Energies over the free gas include the strain of making room in a cell of fixed volume, which a surface would spare, and which can outweigh the bonds' own energies in a dense film or for a large molecule. At a metal, Y usually ends among several cations, of which M is only one and needn't be the nearest, so a film's different bonds can give much the same products. In a silicate X may have no second Si, so that the reaction there cuts no bridge between two Si. These reactions missed our thin check against measurements: the lowest energies of reaction were about 1.1 eV (530%) too low, the measured ones lay between our lowest and typical ones, and one of three orders was wrong. In small molecules all four functionals put such tops about 0.2 eV (15%) under CCSD(T)'s, so their agreement doesn't bound the error. A typical value is also unsure by about 0.2 eV (11 to 27%), from the choice of bonds. In films with a metal, a harder search moved values by up to 0.4 eV (about half their size), and a large molecule's typical ones by far more."], "members": [{"member": "amorphous AlN", "note": "It's over 2 bonds. The potential found a path of this reaction's own at only 3 of 24 random bonds. M and X stay bonded at 2 of them.", "r²SCAN": 1.13, "rev-vdW-DF2": 1.15, "PBE0-D3(BJ)": 0.82}, {"member": "amorphous Al₃O₃N", "note": "It's over 3 bonds. The potential found a path of this reaction's own at only 10 of 24 random bonds. M and X stay bonded at 3 of them.", "r²SCAN+rVV10": 0.36, "r²SCAN": 0.61, "rev-vdW-DF2": 0.57, "PBE0-D3(BJ)": 0.38}]}]}